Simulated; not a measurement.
{"formula": "SrTiO3", "space_group": "P4mm", "property": "point defect", "of": {"defect": "Al on Ti's site"}, "method": {"name": "r²SCAN supercell at one k-point, searched from several starting structures in PBEsol, relaxed in VASP, given its energies by single points in our DFT code, corrected for its size, and set against HSE06's band edges", "program": "VASP 6.6.1 for the supercells' structures, with our DFT code for their energies, our DFT code for the band edges and the permittivity, and pydefect 0.10.1 for the correction", "known_error": "Twenty-four acceptors' levels were 0.26 eV from measured ones on average, and mostly too deep; formation energies were 0.5 eV off for Schottky and Frenkel pairs, nearly all in halides, and a like calculation of neutral oxygen vacancies was 0.8 eV off. All those tests but the oxygen vacancies' had VASP's energies for the supercells, and not our DFT code's. The cells weren't relaxed again in our DFT code, which would usually change the energies only slightly."}, "notes": ["The remaining notes are on the crystal's structure and ground state.", "The gap in r²SCAN is typically 20 to 30% too narrow, by our tests."], "caution": "Some of these results are doubtful; see the notes after them.", "structure": {"cell": {"a": 3.904, "c": 3.922}, "sites": [["Sr", "1a", 0, 0, 0], ["Ti", "1b", 0.5, 0.5, 0.4965], ["O", "1b", 0.5, 0.5, 0.0161], ["O", "2c", 0.5, 0, 0.516]], "relaxed_in": "r²SCAN", "starting_structure": "a calculated one from the Open Quantum Materials Database"}, "values": {"host_band_gap_eV": 3.36, "stable_charges": [1, -1], "transition_levels": [{"charges": "+1/-1", "above_valence_band_eV": null, "below_conduction_band_eV": null}], "formation_energy_with_fermi_level_at_valence_band_top_eV": {"+1": null, "-1": 1.56}, "formation_energy_with_fermi_level_in_mid_gap_eV": -0.12, "growth_for_these_energies": {"favours_the_defect": "most", "chemical_potentials_from_elements_at_0_K_eV": {"Al": -6.88, "Ti": -8.85}, "in_equilibrium_with": ["O₂ gas at 1000 K and 1 bar", "solid Sr₄Ti₃O₁₀ from the Materials Project", "solid Sr₃Al₄O₉ (structure by analogy)"]}}, "ground_state": {"method": "r²SCAN", "program": "our DFT code", "energy_above_hull_meV_per_atom": 0, "magnetic_order": "none"}, "notes_on_the_results": {"notes": ["By its imaginary polar vibration the perfect crystal would distort at 0 K, and these numbers are for the undistorted form.", "Charges from +1 to −1 were calculated, in a supercell of 60 atoms whose images lie 9.6 Å apart. There, at one mean-value k-point, away from Γ, VASP relaxed nine defect structures with PBEsol, and then, with r²SCAN, the best at each charge that the defect held. A relaxation stops, often at its first step in the second functional, once it is predicted to gain under 4 meV more in the first or 8 meV in the second, and that gain is counted. One that runs out of steps may have up to 50 meV left. The size correction (after Kumagai and Oba) uses a static permittivity taken as 109 to over 200 by axis. In our DFT code's perturbation theory with r²SCAN a polar vibration is imaginary, at 51i cm⁻¹, so the crystal has no static permittivity of its own, and that vibration is taken as real and very soft.", "Aligned by the mean electrostatic potential, HSE06's valence-band top lies 0.70 eV below r²SCAN's, and its conduction-band bottom 0.41 eV above r²SCAN's, whose gap is 2.25 eV with the supercell's settings. Unless it is said below, a deep level stays put while those edges move, so its depth changes by that edge's shift.", "The formation energies and levels are from single points in our DFT code with r²SCAN, at the same k-point, on the structures that VASP relaxed: the perfect cell's and the defect's at charges of +1 and −1, and also as the trapped hole distorts it. The elements' energies are our DFT code's too, as the chemical potentials are. The structures, the spins, the orbitals that decide which states count and the relaxation that follows a capture are VASP's. So are r²SCAN's own gap and band edges above.", "At a charge of −1, it has 6 O at 1.93 Å, where Ti had 6 O at 1.88 to 2.04 Å. At a charge of +1, it has 6 O at 1.80 to 1.95 Å, where Ti had 6 O at 1.88 to 2.04 Å, and lies 0.3 Å off the site, and two O have formed a bond of 1.56 Å.", "The following capture's numbers are only for information, and aren't settled, since one of its two states is never stable. At a charge of 0 the defect can capture an electron from the conduction-band bottom, which frees 3.01 eV. The atoms then move, by 1.8 amu^½ Å in mass-weighted distance, and give 0.98 eV to phonons, so the emission peaks at 2.03 eV. Of that relaxation, 0.37 eV is the correction for the cell's size, mostly for the ions' polarisation beyond it. The motion and its forces are only those within the cell. By the forces that set off that motion, the phonons' mean energy is 60 meV, and so the Huang–Rhys factor is 16. That makes the band 0.57 eV wide at half its height in the cold, and 0.63 eV at 300 K. The two states' parabolas cross 1.1 eV up, which is the classical barrier to capture without light. Any error in HSE06's gap passes into these energies. This capture is at the level (0/−1), 0.35 eV above the valence-band top and 3.01 eV below the conduction-band bottom. That isn't among the levels above, since the state at a charge of 0 misses being stable by 0.11 eV where it comes nearest. In that state the hole traps itself. 60% of its orbital is on one O, with 17% in all on two more O nearby. The first O's bond to Ti, of 1.91 Å, lengthens by 0.23 Å, its bond to Al, of 1.95 Å, shortens by 0.04 Å, and its 4 bonds to Sr, of 2.74 to 2.77 Å, lengthen by 0.03 Å.", "With the Fermi level at the valence-band top, the formation energy is 1.21 eV at a charge of 0. By these runs that charge is never stable.", "O₂ is taken as no richer than at 1000 K and 1 bar, and all else is at 0 K. With the Fermi level less than 1.80 eV below the conduction-band bottom its energy is below zero, so it would form until it had pushed the Fermi level back.", "The level (+1/−1) lies inside r²SCAN's own valence band, and would leave the gap if it moved with that edge to HSE06's. This Al has no valence electron left to give once the defect's charge is −1, so at +1 the further holes are on the host's atoms. Only the nearest neighbours are listed, so longer bonds may be left out. In such a compound of Ti, HSE06's gap may be too wide as well as too narrow, and the levels' depths err with it. The edges' error also passes into the formation energies of charged states, and of those with a shallow or localised carrier.", "With two or more holes, this defect may have a lower structure than the search found, since two O atoms can then bond, and not every pair was tried. So the values that this is likeliest to change aren't given, and the others are for the structures that were found."]}, "run_times": {"this_property": ["Our DFT code, r²SCAN single point, 6 runs: from 5 s (5 atoms, 128 k-points) to 65 s (60 atoms, 1 k-point, charged cell) on 4 vCPUs, summing to 3.9 min.", "Our DFT code, HSE06 single point with band energies (5 atoms, 128 k-points, bands at 2 k-points): 11 s on 16 vCPUs (AMD EPYC).", "Our DFT code, r²SCAN single point with band energies, 2 runs (5 atoms, 384 k-points): 6 s (bands at 4 k-points) and 23 s (bands at 22 k-points) on 4 vCPUs.", "Our DFT code, r²SCAN DFPT Γ-point phonons, permittivity and Born charges with their ground state (5 atoms, 250 k-points, further k-points of its own for the field's response): 21 s on 4 vCPUs (AMD EPYC).", "pydefect, finite-size charge corrections, 14 runs: 2 to 3 s each on 4 vCPUs, summing to 40 s.", "Its runs, timed or not, include those on the perfect crystal, and any on an element, but not those behind its hull of competing phases."]}}